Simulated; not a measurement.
{"series": "Fluorite oxides with 2 Be on cation sites and 2 anion vacancies, in a cell of 32 formula units, stress-free", "what_changes": "the host", "about": "These values are gathered from the members' own records, and the series may have further members that aren't given here. A pair of members is compared in the methods that have both. The methods disagree on it if two put it in opposite orders, each by more than any stated margin, and it's otherwise too close to tell if one is within that margin. Signs are counted likewise. A percentage is null where the mean size is within the margin. Agreement between methods doesn't show that they're right.", "quantities": [{"quantity": "the monoclinic (P2₁/c) phase's energy over the polar phase's, in meV per formula unit"}, {"quantity": "the tetragonal (P4₂/nmc) phase's energy over the polar phase's, in meV per formula unit"}, {"quantity": "the polar phase's gap, in eV", "methods_and_checks": ["DFT, from structures that the learned potential PET-MAD proposed. Each semilocal functional has its own relaxations, and any other method is a single point on those of r²SCAN+rVV10. The gap counts a defect's level. The nearest checks against measurements follow. The HSE06 gap, against a film of Hf0.5Zr0.5O2: 6% too high on 1 value (mark 10%). This met our marks."], "members": [{"member": "Hf0.5Zr0.5O2", "r²SCAN+rVV10": 4.41, "r²SCAN": 4.44, "PBEsol": 3.92, "LDA": 3.91, "HSE06": 5.57}, {"member": "HfO2", "r²SCAN+rVV10": 4.57, "r²SCAN": 4.63, "PBEsol": 4.06, "LDA": 4.02, "HSE06": 5.76}, {"member": "ZrO2", "r²SCAN+rVV10": 3.98, "r²SCAN": 4.04, "PBEsol": 3.57, "LDA": 3.53, "HSE06": 5.14}], "agreement": {"margin": 0.03, "all methods": {"on_each_member's_sign": {"agree": 3, "disagree": 0}, "on_each_pair's_order": {"agree": 3, "disagree": 0}}, "r²SCAN against r²SCAN+rVV10": {"on_each_member's_sign": {"agree": 3, "disagree": 0}, "on_each_pair's_order": {"agree": 3, "disagree": 0}, "mean_difference": 0.05, "mean_absolute_difference_as_percent_of_the_mean_size": 1.2, "mean_absolute_difference_in_changes_between_members_as_percent_of_their_mean_size": 5.1}, "PBEsol against r²SCAN+rVV10": {"on_each_member's_sign": {"agree": 3, "disagree": 0}, "on_each_pair's_order": {"agree": 3, "disagree": 0}, "mean_difference": -0.47, "mean_absolute_difference_as_percent_of_the_mean_size": 10.9, "mean_absolute_difference_in_changes_between_members_as_percent_of_their_mean_size": 16.9}, "LDA against r²SCAN+rVV10": {"on_each_member's_sign": {"agree": 3, "disagree": 0}, "on_each_pair's_order": {"agree": 3, "disagree": 0}, "mean_difference": -0.5, "mean_absolute_difference_in_changes_between_members_as_percent_of_their_mean_size": 16.9}, "HSE06 against r²SCAN+rVV10": {"on_each_member's_sign": {"agree": 3, "disagree": 0}, "on_each_pair's_order": {"agree": 3, "disagree": 0}, "mean_difference": 1.17, "mean_absolute_difference_as_percent_of_the_mean_size": 27.1, "mean_absolute_difference_in_changes_between_members_as_percent_of_their_mean_size": 5.1}}}, {"quantity": "the barrier to uniform reversal across the cation planes, in meV per formula unit"}, {"quantity": "the barrier on the lowest free path found, in meV per formula unit"}, {"quantity": "the polarisation that reverses across the cation planes, in μC/cm²", "methods_and_checks": ["DFT, from structures that the learned potential PET-MAD proposed. Each semilocal functional has its own relaxations, and any other method is a single point on those of r²SCAN+rVV10. The nearest checks against measurements follow, for r²SCAN+rVV10. The polarisation by the tetragonal route, against spontaneous ones inferred from Y-doped HfO2 films: 12% off on 3 values (mark 20%). This met our marks. That polarisation, against √3 times the remanent one of (111) HfO2 films with Ce, Y or Zr: 2.1 times as large on 5 values (mark 20%); the changes are 46% off; 2 of 2 go the right way. This missed our marks. A remanent value counts only the part of a film that is polar and switches."], "members": [{"member": "Hf0.5Zr0.5O2", "r²SCAN+rVV10": 68.5, "r²SCAN": 69.1, "PBEsol": 68.1, "LDA": 68.7}, {"member": "HfO2", "r²SCAN+rVV10": 69.7, "r²SCAN": 71.2, "PBEsol": 71.0, "LDA": 69.3}, {"member": "ZrO2", "r²SCAN+rVV10": 68.2, "r²SCAN": 69.1, "PBEsol": 68.1, "LDA": 68.5}], "agreement": {"margin": 0.3, "all methods": {"on_each_member's_sign": {"agree": 3, "disagree": 0}, "on_each_pair's_order": {"agree": 2, "disagree": 0, "too_close_to_tell": 1}}, "r²SCAN against r²SCAN+rVV10": {"on_each_member's_sign": {"agree": 3, "disagree": 0}, "on_each_pair's_order": {"agree": 2, "disagree": 0, "too_close_to_tell": 1}, "mean_difference": 1.0, "mean_absolute_difference_as_percent_of_the_mean_size": 1.5, "mean_absolute_difference_in_changes_between_members_as_percent_of_their_mean_size": 60.0}, "PBEsol against r²SCAN+rVV10": {"on_each_member's_sign": {"agree": 3, "disagree": 0}, "on_each_pair's_order": {"agree": 2, "disagree": 0, "too_close_to_tell": 1}, "mean_difference": 0.267, "mean_absolute_difference_as_percent_of_the_mean_size": 0.9, "mean_absolute_difference_in_changes_between_members_as_percent_of_their_mean_size": 113.3}, "LDA against r²SCAN+rVV10": {"on_each_member's_sign": {"agree": 3, "disagree": 0}, "on_each_pair's_order": {"agree": 2, "disagree": 0, "too_close_to_tell": 1}, "mean_difference": 0.0333, "mean_absolute_difference_as_percent_of_the_mean_size": 0.4, "mean_absolute_difference_in_changes_between_members_as_percent_of_their_mean_size": 46.7}}}]}